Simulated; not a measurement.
{"series": "Wet etching by NH₃, with 3 further water molecules: Si–OSiH₃, with OH or OSiH₃ on the centre", "what_changes": "the number of OSiH₃ groups on the centre", "about": "These values are gathered from the members' own records, and the series may have further members that aren't given here. A pair of members is compared in the methods that have both. The methods disagree on it if two put it in opposite orders, each by more than any stated margin, and it's otherwise too close to tell if one is within that margin. Signs are counted likewise. A percentage is null where the mean size is within the margin. Agreement between methods doesn't show that they're right.", "quantities": [{"quantity": "the free-energy barrier at 25 °C, in kJ/mol, as the largest rise from the separate reactants, their complex or an intermediate", "methods_and_checks": ["Each cluster is a free molecule, whose name gives the bond that breaks after a dash, or as atoms 1 and 2 of its SMILES, and one step's rate isn't a film's etch rate. The functionals' values are def2-TZVPD single points by PySCF 2.15.1, in SMD water unless another continuum is named, on B3LYP-D4's structures, which a learned potential proposed, and with B3LYP-D4's vibrations. Any CCSD(T) is Psi4 1.11's DLPNO, with MP2's correction to the basis limit and ωB97M-V's solvation. The separate reactants are the cluster alone, and the etchant with its waters, each at 1 mol/L but for water, which is pure. Every method's barrier is along the path whose top is the lowest found by ωB97M-V, though it may start from a minimum beside that path, and every method's highest free energy is on that same path, which needn't be the lowest by the other methods. These calculations missed their check against measurements. ωB97M-V's barriers are 13 kJ/mol (17%) off on average for molecules in water, and order 49 of 53 clearly different pairs rightly, but its differences are about as far off as the measured ones are large. Against films' etch rates it's 27 kJ/mol (30%) off for Si, Ge and their compounds, and 44 (54%) too low for metals' oxides. It orders only 24 of 35 clear pairs of films rightly, and wrongly makes nitride faster than silica in dilute HF, and Ge slower than Si in H₂O₂."], "members": [{"member": "Si(OH)₃–OSiH₃", "note": "Associative.", "ωB97M-V": 114.7, "PBE0-D3(BJ)": 107.9, "r²SCAN-D4": 101.4, "LC-ωPBE-D3(BJ)": 115.3, "CCSD(T)": 124.9, "ωB97M-V in C-PCM": 115.0}, {"member": "Si(OSiH₃)(OH)₂–OSiH₃", "note": "Associative.", "ωB97M-V": 121.9, "PBE0-D3(BJ)": 120.3, "r²SCAN-D4": 107.9, "LC-ωPBE-D3(BJ)": 116.9, "ωB97M-V in C-PCM": 130.6}, {"member": "Si(OSiH₃)₂(OH)–OSiH₃", "note": "Associative.", "ωB97M-V": 113.2, "PBE0-D3(BJ)": 112.4, "r²SCAN-D4": 100.9, "LC-ωPBE-D3(BJ)": 108.8, "ωB97M-V in C-PCM": 114.2}], "agreement": {"margin": 4.0, "all methods": {"on_each_member's_sign": {"agree": 3, "disagree": 0}, "on_each_pair's_order": {"agree": 1, "disagree": 1, "too_close_to_tell": 1}}, "PBE0-D3(BJ) against ωB97M-V": {"on_each_member's_sign": {"agree": 3, "disagree": 0}, "on_each_pair's_order": {"agree": 2, "disagree": 0, "too_close_to_tell": 1}, "mean_difference": -3.07, "mean_absolute_difference_as_percent_of_the_mean_size": 2.6, "mean_absolute_difference_in_changes_between_members_as_percent_of_their_mean_size": 69.0}, "r²SCAN-D4 against ωB97M-V": {"on_each_member's_sign": {"agree": 3, "disagree": 0}, "on_each_pair's_order": {"agree": 2, "disagree": 0, "too_close_to_tell": 1}, "mean_difference": -13.2, "mean_absolute_difference_as_percent_of_the_mean_size": 11.3, "mean_absolute_difference_in_changes_between_members_as_percent_of_their_mean_size": 19.5}, "LC-ωPBE-D3(BJ) against ωB97M-V": {"on_each_member's_sign": {"agree": 3, "disagree": 0}, "on_each_pair's_order": {"agree": 1, "disagree": 0, "too_close_to_tell": 2}, "mean_difference": -2.93, "mean_absolute_difference_as_percent_of_the_mean_size": 2.9, "mean_absolute_difference_in_changes_between_members_as_percent_of_their_mean_size": 64.4}, "ωB97M-V in C-PCM against ωB97M-V": {"on_each_member's_sign": {"agree": 3, "disagree": 0}, "on_each_pair's_order": {"agree": 2, "disagree": 0, "too_close_to_tell": 1}, "mean_difference": 3.33, "mean_absolute_difference_as_percent_of_the_mean_size": 2.9, "mean_absolute_difference_in_changes_between_members_as_percent_of_their_mean_size": 96.6}}}, {"quantity": "the path's highest free energy above the separate reactants at 25 °C, in kJ/mol", "methods_and_checks": ["Each cluster is a free molecule, whose name gives the bond that breaks after a dash, or as atoms 1 and 2 of its SMILES, and one step's rate isn't a film's etch rate. The functionals' values are def2-TZVPD single points by PySCF 2.15.1, in SMD water unless another continuum is named, on B3LYP-D4's structures, which a learned potential proposed, and with B3LYP-D4's vibrations. Any CCSD(T) is Psi4 1.11's DLPNO, with MP2's correction to the basis limit and ωB97M-V's solvation. The separate reactants are the cluster alone, and the etchant with its waters, each at 1 mol/L but for water, which is pure. Every method's barrier is along the path whose top is the lowest found by ωB97M-V, though it may start from a minimum beside that path, and every method's highest free energy is on that same path, which needn't be the lowest by the other methods. These calculations missed their check against measurements. ωB97M-V's barriers are 13 kJ/mol (17%) off on average for molecules in water, and order 49 of 53 clearly different pairs rightly, but its differences are about as far off as the measured ones are large. Against films' etch rates it's 27 kJ/mol (30%) off for Si, Ge and their compounds, and 44 (54%) too low for metals' oxides. It orders only 24 of 35 clear pairs of films rightly, and wrongly makes nitride faster than silica in dilute HF, and Ge slower than Si in H₂O₂."], "members": [{"member": "Si(OH)₃–OSiH₃", "ωB97M-V": 114.7, "PBE0-D3(BJ)": 107.9, "r²SCAN-D4": 101.4, "LC-ωPBE-D3(BJ)": 115.3, "CCSD(T)": 124.9, "ωB97M-V in C-PCM": 115.0}, {"member": "Si(OSiH₃)(OH)₂–OSiH₃", "ωB97M-V": 121.9, "PBE0-D3(BJ)": 120.3, "r²SCAN-D4": 107.9, "LC-ωPBE-D3(BJ)": 116.9, "ωB97M-V in C-PCM": 130.6}, {"member": "Si(OSiH₃)₂(OH)–OSiH₃", "ωB97M-V": 113.2, "PBE0-D3(BJ)": 112.4, "r²SCAN-D4": 100.9, "LC-ωPBE-D3(BJ)": 108.8, "ωB97M-V in C-PCM": 114.2}], "agreement": {"margin": 4.0, "all methods": {"on_each_member's_sign": {"agree": 3, "disagree": 0}, "on_each_pair's_order": {"agree": 1, "disagree": 1, "too_close_to_tell": 1}}, "PBE0-D3(BJ) against ωB97M-V": {"on_each_member's_sign": {"agree": 3, "disagree": 0}, "on_each_pair's_order": {"agree": 2, "disagree": 0, "too_close_to_tell": 1}, "mean_difference": -3.07, "mean_absolute_difference_as_percent_of_the_mean_size": 2.6, "mean_absolute_difference_in_changes_between_members_as_percent_of_their_mean_size": 69.0}, "r²SCAN-D4 against ωB97M-V": {"on_each_member's_sign": {"agree": 3, "disagree": 0}, "on_each_pair's_order": {"agree": 2, "disagree": 0, "too_close_to_tell": 1}, "mean_difference": -13.2, "mean_absolute_difference_as_percent_of_the_mean_size": 11.3, "mean_absolute_difference_in_changes_between_members_as_percent_of_their_mean_size": 19.5}, "LC-ωPBE-D3(BJ) against ωB97M-V": {"on_each_member's_sign": {"agree": 3, "disagree": 0}, "on_each_pair's_order": {"agree": 1, "disagree": 0, "too_close_to_tell": 2}, "mean_difference": -2.93, "mean_absolute_difference_as_percent_of_the_mean_size": 2.9, "mean_absolute_difference_in_changes_between_members_as_percent_of_their_mean_size": 64.4}, "ωB97M-V in C-PCM against ωB97M-V": {"on_each_member's_sign": {"agree": 3, "disagree": 0}, "on_each_pair's_order": {"agree": 2, "disagree": 0, "too_close_to_tell": 1}, "mean_difference": 3.33, "mean_absolute_difference_as_percent_of_the_mean_size": 2.9, "mean_absolute_difference_in_changes_between_members_as_percent_of_their_mean_size": 96.6}}}, {"quantity": "the free energy of the whole reaction with the neutral reagent, between separate molecules with no explicit water at 25 °C, in kJ/mol", "methods_and_checks": ["Each cluster is a free molecule, whose name gives the bond that breaks after a dash, or as atoms 1 and 2 of its SMILES, and one step's rate isn't a film's etch rate. The functionals' values are def2-TZVPD single points by PySCF 2.15.1, in SMD water unless another continuum is named, on B3LYP-D4's structures, which a learned potential proposed, and with B3LYP-D4's vibrations. Any CCSD(T) is Psi4 1.11's DLPNO, with MP2's correction to the basis limit and ωB97M-V's solvation. The separate reactants are the cluster alone, and the etchant with its waters, each at 1 mol/L but for water, which is pure.", "Against eight measured equilibria, ωB97M-V's net reactions are 28 kJ/mol (109%) too favourable for the four in which HF replaces a borate's OH, and 6 (47%) off on average for the rest."], "members": [{"member": "Si(OH)₃–OSiH₃", "ωB97M-V": 49.1, "PBE0-D3(BJ)": 47.3, "r²SCAN-D4": 51.2, "LC-ωPBE-D3(BJ)": 47.7, "CCSD(T)": 52.0, "ωB97M-V in C-PCM": 55.4}, {"member": "Si(OSiH₃)(OH)₂–OSiH₃", "ωB97M-V": 50.1, "PBE0-D3(BJ)": 48.8, "r²SCAN-D4": 51.8, "LC-ωPBE-D3(BJ)": 49.7, "CCSD(T)": 53.1, "ωB97M-V in C-PCM": 56.2}, {"member": "Si(OSiH₃)₂(OH)–OSiH₃", "ωB97M-V": 49.3, "PBE0-D3(BJ)": 48.5, "r²SCAN-D4": 51.0, "LC-ωPBE-D3(BJ)": 49.7, "CCSD(T)": 52.3, "ωB97M-V in C-PCM": 55.4}], "agreement": {"margin": 4.0, "all methods": {"on_each_member's_sign": {"agree": 3, "disagree": 0}, "on_each_pair's_order": {"agree": 0, "disagree": 0, "too_close_to_tell": 3}}, "PBE0-D3(BJ) against ωB97M-V": {"on_each_member's_sign": {"agree": 3, "disagree": 0}, "on_each_pair's_order": {"agree": 0, "disagree": 0, "too_close_to_tell": 3}, "mean_difference": -1.3, "mean_absolute_difference_as_percent_of_the_mean_size": 2.6, "mean_absolute_difference_in_changes_between_members_as_percent_of_their_mean_size": null}, "r²SCAN-D4 against ωB97M-V": {"on_each_member's_sign": {"agree": 3, "disagree": 0}, "on_each_pair's_order": {"agree": 0, "disagree": 0, "too_close_to_tell": 3}, "mean_difference": 1.83, "mean_absolute_difference_as_percent_of_the_mean_size": 3.7, "mean_absolute_difference_in_changes_between_members_as_percent_of_their_mean_size": null}, "LC-ωPBE-D3(BJ) against ωB97M-V": {"on_each_member's_sign": {"agree": 3, "disagree": 0}, "on_each_pair's_order": {"agree": 0, "disagree": 0, "too_close_to_tell": 3}, "mean_difference": -0.467, "mean_absolute_difference_as_percent_of_the_mean_size": 1.5, "mean_absolute_difference_in_changes_between_members_as_percent_of_their_mean_size": null}, "CCSD(T) against ωB97M-V": {"on_each_member's_sign": {"agree": 3, "disagree": 0}, "on_each_pair's_order": {"agree": 0, "disagree": 0, "too_close_to_tell": 3}, "mean_difference": 2.97, "mean_absolute_difference_as_percent_of_the_mean_size": 6.0, "mean_absolute_difference_in_changes_between_members_as_percent_of_their_mean_size": null}, "ωB97M-V in C-PCM against ωB97M-V": {"on_each_member's_sign": {"agree": 3, "disagree": 0}, "on_each_pair's_order": {"agree": 0, "disagree": 0, "too_close_to_tell": 3}, "mean_difference": 6.17, "mean_absolute_difference_as_percent_of_the_mean_size": 12.5, "mean_absolute_difference_in_changes_between_members_as_percent_of_their_mean_size": null}}}]}